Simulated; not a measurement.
{"formula": "Y4RhAg3", "space_group": "P4/mmm", "property": "orbital make-up of the electronic states", "method": {"name": "r²SCAN, with Löwdin's projections of the states", "program": "our DFT code", "known_error": "In our tests on 61 crystals, our DFT code and VASP agreed within 0.05 eV on a centre and 1 point on a share nine times in ten, but another choice of orbitals often changes a share by 10 to 60% of itself, and typically moves a centre by 0.1 eV, or by 0.3 for an early metal's d and 0.7 for a metal's p."}, "notes": ["Our DFT code projects the states on free atoms' orbitals, made orthogonal by Löwdin's method, and our own script averages over energy, so counts and shares are approximate.", "A shell's centre is the mean energy of the middle 80% of its filled states, over all its element's atoms, and its marks are the means around their 10% and 90% points. Its count includes its share of the bonds, so a formally empty shell has one too.", "Energies are from the Fermi level, and states are counted down to −12 eV, or −17 for Y 4d. A shell may have gaps between its marks, so its centre is a mean and needn't be a level. Weight in a distant band can pull a mark far out, and the centre too.", "Densities of states are of both spins, and are converged to about 5%, except beside narrow peaks and in dips. Those at the Fermi level are averaged over about 0.1 eV, so beside a steep edge they take in its tail.", "The rest of the states lies in shells that aren't named, such as most elements' outer s, or in no orbital, as between the atoms. Most metals' empty p shells aren't projected on, so their neighbours' counts and shares take in part of that weight.", "The d shell of Y is wide enough to take in part of the neighbours' states, so its weight in the filled states and at the Fermi level can be too high."], "structure": {"cell": {"a": 3.545, "c": 14.504}, "sites": [["Y", "2g", 0, 0, 0.1133], ["Y", "2g", 0, 0, 0.3717], ["Rh", "1c", 0.5, 0.5, 0], ["Ag", "1d", 0.5, 0.5, 0.5], ["Ag", "2h", 0.5, 0.5, 0.2442]], "relaxed_in": "r²SCAN", "starting_structure": "a calculated one from the Alexandria database"}, "values": {"filled_shells": {"Y 4d": {"electrons_per_atom": 2.1, "centre_eV": -2.02, "lower_mark_eV": -5.0, "upper_mark_eV": -0.3}, "Rh 4d": {"electrons_per_atom": 8.4, "centre_eV": -2.36, "lower_mark_eV": -3.2, "upper_mark_eV": -1.4}, "Ag 4d": {"electrons_per_atom": 9.7, "centre_eV": -5.28, "lower_mark_eV": -5.6, "upper_mark_eV": -4.8}}, "states_at_the_fermi_level_per_eV_per_atom": 0.65, "mean_states_per_eV_per_atom_in_ranges_from_the_fermi_level": {"−1.5 to 0 eV": 0.52, "−0.3 to 0 eV": 0.72, "0 to 0.3 eV": 0.66, "0 to 1.5 eV": 0.8}, "shares_at_the_fermi_level_percent": {"Y 4d": 60, "Rh 4d": 9, "Ag 4d": 4, "the rest": 27}, "states_at_the_fermi_level_per_eV_per_atom_of_its_element": {"Y 4d": 0.78, "Rh 4d": 0.46, "Ag 4d": 0.066}}, "ground_state": {"method": "r²SCAN", "program": "our DFT code", "energy_above_hull_meV_per_atom": 9, "magnetic_order": "none"}, "notes_on_the_results": {"notes": ["Within 1.5 eV of the Fermi level the density of states, per eV and atom and averaged over about 0.1 eV, is highest (1.14) at +0.60 eV. It stays above half of that from −0.68 to +1.13 eV. Within 1.5 eV of the Fermi level it is lowest (0.31) at −1.40 eV."]}, "run_times": {"this_property": ["Our DFT code, r²SCAN single point with density of states (8 atoms, 300 k-points, 1,805-point k-mesh for the density of states): 15 s on 16 vCPUs (AMD EPYC)."]}}